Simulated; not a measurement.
{"material": "amorphous SiO₂/largely crystalline HfO₂ with an oxide layer of Cs, at 3.6×10¹⁴ cations/cm²", "family": "thinner and thicker dipole layers between amorphous silica and largely crystalline hafnia", "design": {"dopant": "Cs", "codopant": null, "share": 50, "cations": 4}, "added_cations_1e14_per_cm2": {"Cs": 3.63}, "method": "Learned potentials made this structure. NEP89 quenched the two films, and PET-MAD relaxed them, and then, with every mass set to 25 u, melted the middle of the stack at 5000 K, held it at 3200 K for 4.5 ps, cooled it to 1400 K in 9 ps and then to 100 K, and relaxed it. r²SCAN at 500 eV (PAW, Γ point, dipole correction) then relaxed it for up to 12 steps, towards 0.12 eV/Å. Atoms tagged 0 stayed where the potentials put them, and those tagged 2 moved as one body. The undoped stacks' and crystalline oxides' values were calculated beforehand in the DFT code, with the same PAW files. A threshold shift is the vacuum step of a blank, which is the same stack with a layer of HfO₂, less this stack's. The blank's layer has as many cations as this one. What HSE06 adds to the blank is taken from a blank with eight. No cell was tested for whether bonds still join the silica to the hafnia.", "check_against_measurements": "At this dose the method failed its check. With La, Al and Y, mean shifts from the blank were 0.165 V off, where predicting no shift gives 0.166, though the three came out in the measured order. From the stack with no layer, which wasn't the check's zero, they were 0.05 V off. The measured values were interpolated or scaled from other doses, and the other elements and quantities are unchecked at this one. No measured shift was compared for Cs.", "limits": "There is no silicon channel, gate metal or fixed charge, and the layer was put at the interface by hand. The potentials have no explicit long-range electrostatics. PET-MAD's energies favour large dipoles more than r²SCAN's do, so it probably exaggerates differences between layers. The slab's free faces can set its gap. The melt's height is fixed by an assumed volume for each oxide, which the added thickness mostly repeats.", "note": "This is one small glass. Its step scatters from glass to glass by 0.6 to 1.2 V, depending on the layer, so only the mean of many is a prediction. A state's shares are as the DFT code divides it among the atoms, and another division would give other shares.", "zero_of_the_shifts": "The blank only adds HfO₂ to HfO₂, which should shift nothing, yet its vacuum step lies 0.21 ± 0.05 V from that of the stack with no layer, for an unknown cause. So the zero of these shifts is unsure by about that much, and those from the blank were mostly more negative than the measured ones.", "threshold_shift_of_all_cells_V": {"mean": -1.535, "standard_error": 0.116, "cells": 126, "mean_from_the_stack_with_no_layer": -1.317}, "r2SCAN": {"vacuum_step_hafnia_less_silica_eV": -0.72, "slab_gap_eV": 3.76, "highest_filled_state_shares": {"O": 0.9, "Si": 0.0, "Hf": 0.06, "Cs": 0.03}, "lowest_empty_state_shares": {"O": 0.4, "Si": 0.0, "Hf": 0.58, "Cs": 0.01}, "threshold_shift_V": -1.123, "largest_force_left_eV_per_angstrom": 0.057, "dopants": {"Cs": {"effective_coordination_number": 4.75, "oxygen_bond_angstrom": 3.071, "share_of_its_oxygens_on_Si": 0.67, "share_of_its_oxygens_on_Hf": 0.5}}, "Si_O_Si_bridges": 46, "oxygens_on_one_Si": 4, "O_O_bonds": 0}, "structure_from_the_learned_potentials": {"cell_angstrom": [10.5, 10.5, 29.0], "elements": "O Si O Si O O O Si Si Si Si O O O O O O O Si O O O O O O O O Si Si O O O Si Si Si Si O O O O O Si O Si Si O O Si O O O Si Si Si O O Si O O O O O O O O O O Si Si O O Si O O O Hf Hf O O O O Hf Hf O O Hf O O O Hf Hf O Hf O O O O O O Hf Hf Hf O Hf Hf O O O O O O O O O Hf Hf Hf O O O O Hf Hf O O O Hf O O Hf O Hf Hf O Hf O O O O Hf O O O O Cs Cs O O Cs Cs", "tags": "000111001000100001110011001000101100001100001110000111111100111110111110122111221122221221111121112222111211111111122221222222111121212122122222111111", "positions_angstrom": [[5.39, 8.342, 6.108], [2.246, 3.444, 6.192], [2.34, 6.485, 8.176], [2.244, 8.742, 11.857], [9.06, 5.306, 10.937], [6.944, 8.48, 14.871], [1.194, 2.421, 5.474], [0.856, 8.887, 6.691], [7.71, 4.629, 10.333], [4.861, 2.137, 6.807], [2.404, 6.354, 6.547], [0.125, 1.775, 7.8], [9.485, 9.696, 10.712], [1.341, 10.381, 6.253], [5.27, 7.155, 8.424], [6.27, 3.005, 6.819], [5.158, 4.375, 8.667], [3.258, 3.836, 10.33], [1.668, 1.22, 11.556], [5.269, 6.557, 13.058], [3.773, 2.955, 5.9], [7.704, 4.504, 8.702], [8.934, 9.557, 13.373], [3.285, 4.996, 12.822], [3.962, 6.274, 6.178], [1.108, 8.76, 8.288], [2.441, 8.064, 10.401], [6.443, 4.4, 7.671], [5.823, 9.786, 6.722], [7.312, 9.922, 6.133], [7.268, 0.56, 10.484], [1.628, 7.661, 5.952], [6.158, 6.952, 11.767], [6.778, 1.885, 11.376], [0.986, 2.712, 8.78], [5.941, 8.342, 9.279], [6.418, 5.698, 6.679], [5.719, 9.681, 8.351], [2.59, 10.363, 11.729], [0.702, 8.716, 12.363], [4.353, 1.982, 8.358], [0.433, 1.247, 6.296], [5.031, 0.62, 6.248], [8.786, 10.09, 6.686], [10.031, 9.824, 12.207], [5.378, 8.019, 10.793], [3.039, 7.823, 12.912], [1.553, 7.498, 9.19], [9.752, 8.802, 6.423], [9.444, 0.815, 5.834], [1.853, 4.984, 5.857], [2.533, 4.033, 11.776], [0.07, 5.171, 10.412], [3.701, 6.45, 13.517], [0.251, 0.811, 12.311], [2.277, 2.514, 12.37], [8.089, 8.163, 13.77], [5.359, 2.41, 10.695], [0.121, 3.906, 9.427], [8.699, 10.322, 8.301], [7.529, 8.454, 9.578], [6.533, 5.588, 10.939], [7.888, 6.662, 17.072], [0.351, 6.616, 9.782], [1.474, 1.718, 10.015], [2.088, 3.343, 7.791], [1.087, 4.786, 11.614], [8.2, 9.943, 9.774], [4.518, 3.132, 9.528], [7.771, 3.146, 10.943], [6.8, 1.742, 12.932], [5.295, 6.881, 6.822], [9.034, 0.212, 19.469], [7.877, 0.592, 23.521], [7.549, 9.342, 21.708], [4.305, 5.758, 19.379], [7.484, 9.375, 19.415], [9.07, 4.65, 19.316], [10.318, 0.597, 23.47], [5.02, 9.348, 21.512], [9.852, 9.23, 17.199], [2.145, 2.311, 18.822], [1.187, 4.092, 21.997], [2.626, 4.09, 23.523], [5.067, 7.596, 23.47], [9.023, 5.842, 23.097], [3.897, 7.721, 19.656], [7.877, 4.092, 23.526], [2.3, 2.342, 21.709], [9.02, 2.416, 19.395], [9.789, 7.463, 16.318], [1.132, 7.816, 15.612], [2.612, 7.337, 16.768], [4.259, 8.398, 16.577], [2.627, 0.591, 23.523], [7.265, 2.402, 18.389], [6.718, 9.331, 17.624], [2.584, 5.919, 18.252], [7.549, 2.343, 21.71], [3.772, 5.841, 23.098], [3.772, 9.34, 23.097], [6.437, 4.093, 21.998], [2.436, 2.278, 17.008], [7.576, 6.028, 18.983], [0.056, 9.286, 19.083], [2.299, 9.342, 21.708], [6.37, 0.516, 19.983], [1.015, 7.608, 19.932], [1.311, 4.049, 19.891], [6.268, 4.362, 19.894], [5.599, 6.11, 17.909], [3.909, 3.613, 19.053], [1.418, 0.324, 19.855], [0.041, 2.243, 18.332], [5.481, 2.35, 19.409], [1.186, 0.592, 21.998], [9.023, 2.342, 23.098], [10.318, 4.097, 23.467], [10.272, 2.349, 21.513], [6.572, 7.542, 19.938], [7.878, 7.592, 23.522], [1.187, 7.592, 21.995], [9.022, 9.342, 23.097], [2.627, 7.59, 23.521], [10.271, 9.351, 21.511], [10.27, 5.851, 21.512], [3.194, 9.544, 19.572], [3.5, 6.302, 15.09], [3.904, 0.929, 19.118], [0.47, 5.728, 19.26], [2.299, 5.84, 21.708], [6.118, 7.807, 16.608], [6.436, 7.592, 21.997], [9.101, 7.108, 14.432], [6.436, 0.591, 21.996], [2.01, 9.045, 18.038], [7.55, 5.841, 21.711], [10.318, 7.597, 23.468], [0.111, 6.038, 17.367], [3.772, 2.341, 23.099], [5.022, 2.348, 21.514], [5.067, 4.096, 23.47], [5.068, 0.593, 23.469], [5.02, 5.85, 21.513], [7.659, 0.849, 15.657], [1.481, 0.248, 15.42], [8.968, 7.828, 19.298], [7.506, 7.607, 12.366], [8.858, 4.136, 13.718], [4.407, 3.594, 15.705]]}, "structure_after_r2SCAN": {"cell_angstrom": [10.5, 10.5, 29.0], "elements": "O Si O Si O O O Si Si Si Si O O O O O O O Si O O O O O O O O Si Si O O O Si Si Si Si O O O O O Si O Si Si O O Si O O O Si Si Si O O Si O O O O O O O O O O Si Si O O Si O O O Hf Hf O O O O Hf Hf O O Hf O O O Hf Hf O Hf O O O O O O Hf Hf Hf O Hf Hf O O O O O O O O O Hf Hf Hf O O O O Hf Hf O O O Hf O O Hf O Hf Hf O Hf O O O O Hf O O O O Cs Cs O O Cs Cs", "tags": "000111001000100001110011001000101100001100001110000111111100111110111110122111221122221221111121112222111211111111122221222222111121212122122222111111", "positions_angstrom": [[5.39, 8.342, 6.108], [2.246, 3.444, 6.192], [2.34, 6.485, 8.176], [2.364, 8.763, 11.784], [9.08, 5.273, 10.954], [7.204, 8.484, 14.756], [1.194, 2.421, 5.474], [0.856, 8.887, 6.691], [7.728, 4.603, 10.34], [4.861, 2.137, 6.807], [2.404, 6.354, 6.547], [0.125, 1.775, 7.8], [9.556, 9.73, 10.632], [1.341, 10.381, 6.253], [5.27, 7.155, 8.424], [6.27, 3.005, 6.819], [5.158, 4.375, 8.667], [3.24, 3.836, 10.248], [1.775, 1.232, 11.507], [5.396, 6.564, 13.061], [3.773, 2.955, 5.9], [7.704, 4.504, 8.702], [9.042, 9.601, 13.24], [3.408, 5.043, 12.649], [3.962, 6.274, 6.178], [1.108, 8.76, 8.288], [2.522, 8.067, 10.333], [6.443, 4.4, 7.671], [5.823, 9.786, 6.722], [7.312, 9.922, 6.133], [7.271, 0.542, 10.5], [1.628, 7.661, 5.952], [6.253, 6.952, 11.746], [6.772, 1.879, 11.378], [0.986, 2.712, 8.78], [5.941, 8.342, 9.279], [6.418, 5.698, 6.679], [5.719, 9.681, 8.351], [2.715, 10.386, 11.655], [0.814, 8.736, 12.242], [4.353, 1.982, 8.358], [0.433, 1.247, 6.296], [5.031, 0.62, 6.248], [8.786, 10.09, 6.686], [10.155, 9.85, 12.105], [5.427, 8.021, 10.805], [3.182, 7.846, 12.815], [1.553, 7.498, 9.19], [9.752, 8.802, 6.423], [9.444, 0.815, 5.834], [1.853, 4.984, 5.857], [2.583, 4.049, 11.712], [0.084, 5.164, 10.42], [3.805, 6.459, 13.414], [0.365, 0.83, 12.253], [2.371, 2.53, 12.325], [8.302, 8.163, 13.637], [5.358, 2.418, 10.687], [0.121, 3.906, 9.427], [8.699, 10.322, 8.301], [7.539, 8.457, 9.555], [6.557, 5.582, 10.906], [8.408, 6.836, 16.885], [0.367, 6.619, 9.811], [1.529, 1.72, 9.978], [2.088, 3.343, 7.791], [1.114, 4.77, 11.611], [8.212, 9.943, 9.774], [4.526, 3.13, 9.514], [7.782, 3.116, 10.932], [6.745, 1.747, 12.933], [5.295, 6.881, 6.822], [9.635, 0.435, 19.224], [8.513, 0.777, 23.231], [8.184, 9.527, 21.418], [4.819, 5.916, 19.144], [8.083, 9.556, 19.136], [9.718, 4.858, 18.975], [10.953, 0.782, 23.18], [5.656, 9.534, 21.222], [10.27, 9.521, 16.937], [2.763, 2.507, 18.539], [1.822, 4.277, 21.707], [3.262, 4.276, 23.233], [5.703, 7.782, 23.18], [9.658, 6.028, 22.807], [4.532, 7.931, 19.276], [8.512, 4.277, 23.236], [2.935, 2.527, 21.419], [9.66, 2.578, 19.093], [10.217, 7.753, 16.078], [1.504, 8.134, 15.288], [2.872, 7.428, 16.518], [4.625, 8.323, 16.242], [3.262, 0.776, 23.233], [7.895, 2.589, 18.082], [7.097, 9.503, 17.447], [3.087, 6.054, 18.093], [8.185, 2.529, 21.42], [4.407, 6.027, 22.808], [4.408, 9.526, 22.807], [7.072, 4.279, 21.708], [3.103, 2.526, 16.734], [8.135, 6.128, 18.758], [0.627, 9.5, 18.805], [2.934, 9.527, 21.418], [7.0, 0.718, 19.698], [1.66, 7.831, 19.665], [1.89, 4.218, 19.621], [6.928, 4.505, 19.621], [6.139, 6.159, 17.693], [4.507, 3.78, 18.861], [2.025, 0.535, 19.573], [0.657, 2.429, 18.002], [6.104, 2.51, 19.11], [1.821, 0.778, 21.708], [9.658, 2.528, 22.808], [10.953, 4.283, 23.177], [10.907, 2.534, 21.223], [7.201, 7.718, 19.648], [8.513, 7.777, 23.232], [1.822, 7.778, 21.705], [9.658, 9.527, 22.807], [3.262, 7.776, 23.231], [10.906, 9.537, 21.221], [10.906, 6.036, 21.222], [3.758, 9.721, 19.259], [3.522, 6.203, 14.95], [4.517, 1.088, 18.804], [1.09, 5.942, 19.022], [2.935, 6.026, 21.418], [6.49, 7.907, 16.54], [7.072, 7.778, 21.707], [9.43, 7.199, 14.244], [7.071, 0.777, 21.706], [2.512, 9.251, 17.74], [8.185, 6.027, 21.421], [10.953, 7.782, 23.178], [0.798, 6.485, 17.126], [4.407, 2.526, 22.809], [5.657, 2.533, 21.224], [5.702, 4.282, 23.18], [5.703, 0.779, 23.179], [5.656, 6.036, 21.223], [8.054, 0.916, 15.46], [2.122, 0.456, 15.181], [9.604, 8.066, 19.03], [7.646, 7.564, 12.283], [9.366, 4.28, 13.853], [5.081, 3.66, 15.254]]}, "run_times": ["melt and quench of 2 cells with the learned potential PET-MAD, 64 runs (150 atoms): 2,106 to 4,467 s each on 4 vCPUs (AMD EPYC, Intel Xeon).", "r²SCAN relaxation, 127 runs (150 atoms): 109 to 1,030 s each on 16 vCPUs (AMD EPYC, Intel Xeon).", "HSE06 single point, 4 runs (150 atoms): 405 to 669 s each on 16 vCPUs (AMD EPYC, Intel Xeon)."]}